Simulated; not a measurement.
{"material": "amorphous Ti₀.₆Hf₀.₄O₂ on GaN", "family": "amorphous insulators on GaN and silicon carbide", "design": {"channel": "GaN", "host": "Ti", "guest": "Hf", "share": 0.4, "nitrogen": 0}, "what": "one cell of amorphous Ti₀.₆Hf₀.₄O₂", "formula": "Hf14Ti21O70", "method": "Quenched from the melt with the learned potential PET-MAD, which also gave the vibrations, and relaxed with its cell in r²SCAN (our DFT code). The gap with vibrations is from one snapshot, so its difference from the gap at rest is noisy. A gap is at Γ. It passes over one filled level for every 20 anions, and up to as many empty ones that are spread over fewer than ten atoms. The optical permittivity is from r²SCAN in VASP.", "check_against_measurements": {"summary": "Barriers for holes were compared with 18 photoemission values from three groups, mostly of simple oxides on GaN. A change of insulator within one group's values was 0.63 eV off, against 1.03 eV for predicting no change, but among the metal oxides alone it was hardly better than predicting no change. Barriers for electrons failed the same check (1.6 eV off, no better than no change), and oxynitrides, the interface's own dipole and the other properties are unchecked.", "properties": {"barrier for holes": {"bar": "missed, with an error in a change of 0.63 eV, where 0.5 was allowed and predicting no change gives 1.03", "least_change_taken_as_resolved": "0.65 eV"}}, "failed": {"barrier for electrons": "an error in a change of 1.63 eV, against a bar of 0.50 and 1.60 for predicting no change"}}, "known_limit": "Against 12 measured cases on GaN and SiC, ten of this method's conduction edges were within about 0.8 eV, as often high as low. MgO's was about 3 eV too low, and that of an oxide of Al and Ti 1.5 eV too high. So a change in the barrier for electrons between insulators was no better than predicting none.", "caveats": ["By our own rule, a cell is partly crystallised if its cations' strongest Bragg peak is over half a perfect crystal's. Glassy ones have 0.15 to 0.4 of it, and some lie between.", "The hybrid's gaps of these glasses can miss those of real films by about 2 eV either way. Silica's is 9.9 eV against a measured 8.9 (Afanas'ev and Stesmans, 2000), and MgO's barriers on GaN are 2.3 eV for holes and 0.1 for electrons, against a measured 1.2 and 2.8 (Supardan and colleagues, 2019)."], "quench_ps": 13.8, "partly_crystallised": false, "density_g_cm3": 5.536, "optical_permittivity_zz": 4.446, "gap_ev": {"r2scan": 3.626, "hse06": 4.853, "dielectric_dependent_pbe0": 5.373, "dielectric_dependent_pbe0_with_vibrations": 4.943}, "cations": {"Hf": {"anions_around": 6.143, "median_bond_angstrom": 2.095}, "Ti": {"anions_around": 5.381, "median_bond_angstrom": 1.919}}, "largest_force_left_ev_angstrom": 0.052, "structure_from_learned_potential": {"lattice_angstrom": [[11.258, 0.0, 0.0], [0.0, 11.258, 0.0], [0.0, 0.0, 11.258]], "sites_fractional": [["O", 0.6551, 0.9104, 0.7614], ["Hf", 0.1082, 0.5423, 0.5744], ["Ti", 0.2699, 0.0694, 0.3742], ["O", 0.0182, 0.4038, 0.4914], ["Hf", 0.5507, 0.5484, 0.1397], ["Hf", 0.0138, 0.4421, 0.8912], ["O", 0.9237, 0.9939, 0.5031], ["O", 0.9621, 0.8605, 0.9767], ["O", 0.479, 0.0501, 0.8494], ["O", 0.9313, 0.9825, 0.2688], ["O", 0.9643, 0.2591, 0.8823], ["O", 0.3914, 0.9666, 0.3288], ["O", 0.0608, 0.0255, 0.8046], ["Ti", 0.3827, 0.336, 0.489], ["O", 0.5848, 0.1782, 0.2848], ["Ti", 0.4209, 0.1279, 0.9754], ["Hf", 0.4613, 0.7745, 0.3217], ["Ti", 0.7193, 0.7602, 0.1074], ["Hf", 0.29, 0.3525, 0.7643], ["Hf", 0.8175, 0.153, 0.5299], ["O", 0.7478, 0.9103, 0.0442], ["O", 0.7191, 0.0546, 0.4252], ["O", 0.1618, 0.8886, 0.6145], ["O", 0.2448, 0.3804, 0.5817], ["O", 0.7682, 0.5675, 0.4949], ["Hf", 0.7982, 0.8791, 0.8599], ["Ti", 0.6183, 0.5265, 0.4402], ["O", 0.1904, 0.8879, 0.094], ["O", 0.2498, 0.1346, 0.9554], ["Ti", 0.5609, 0.3548, 0.945], ["O", 0.4291, 0.2807, 0.8691], ["O", 0.4282, 0.456, 0.0409], ["O", 0.106, 0.6008, 0.3926], ["O", 0.3792, 0.0383, 0.1002], ["O", 0.6662, 0.267, 0.8441], ["Ti", 0.2557, 0.8054, 0.5028], ["O", 0.0502, 0.0906, 0.0414], ["Ti", 0.8263, 0.6892, 0.5833], ["Ti", 0.6726, 0.2286, 0.1651], ["O", 0.2401, 0.6672, 0.6105], ["O", 0.8987, 0.5134, 0.2924], ["O", 0.8052, 0.773, 0.2427], ["O", 0.53, 0.026, 0.5895], ["Ti", 0.8182, 0.4551, 0.1513], ["Ti", 0.0983, 0.1538, 0.8853], ["O", 0.7087, 0.8234, 0.5417], ["O", 0.3005, 0.6777, 0.9716], ["O", 0.5167, 0.4181, 0.509], ["O", 0.0958, 0.5862, 0.9489], ["Ti", 0.271, 0.5151, 0.9995], ["O", 0.163, 0.9363, 0.4001], ["O", 0.5448, 0.6659, 0.4316], ["O", 0.3923, 0.1795, 0.4252], ["O", 0.7697, 0.3215, 0.4821], ["O", 0.9109, 0.7592, 0.4384], ["Ti", 0.0637, 0.8809, 0.7354], ["O", 0.7331, 0.5911, 0.1036], ["Hf", 0.5411, 0.1569, 0.7262], ["Ti", 0.2146, 0.0415, 0.0995], ["O", 0.7131, 0.6593, 0.7035], ["O", 0.33, 0.5226, 0.8015], ["O", 0.1828, 0.1121, 0.2485], ["Ti", 0.821, 0.1988, 0.8075], ["O", 0.0343, 0.7094, 0.1776], ["O", 0.933, 0.4288, 0.0554], ["O", 0.7819, 0.1305, 0.1111], ["O", 0.4205, 0.2625, 0.6501], ["O", 0.4079, 0.8384, 0.5132], ["O", 0.4591, 0.7761, 0.7338], ["O", 0.8526, 0.4872, 0.8298], ["Hf", 0.314, 0.6969, 0.7871], ["Ti", 0.7289, 0.5846, 0.8419], ["Ti", 0.029, 0.0388, 0.3942], ["O", 0.7515, 0.7212, 0.932], ["O", 0.1739, 0.2148, 0.7427], ["O", 0.157, 0.1403, 0.4858], ["O", 0.544, 0.2108, 0.0485], ["O", 0.5954, 0.5066, 0.8915], ["O", 0.7167, 0.1442, 0.6756], ["O", 0.2121, 0.5208, 0.1511], ["O", 0.3102, 0.4347, 0.3735], ["O", 0.5645, 0.7374, 0.1517], ["O", 0.6048, 0.8923, 0.3352], ["Ti", 0.5671, 0.8619, 0.6416], ["Hf", 0.1041, 0.755, 0.0148], ["Hf", 0.901, 0.0045, 0.0916], ["Ti", 0.2611, 0.5656, 0.2968], ["O", 0.4136, 0.6101, 0.2388], ["O", 0.621, 0.4823, 0.2872], ["O", 0.6638, 0.3848, 0.0832], ["O", 0.2832, 0.7322, 0.355], ["O", 0.9716, 0.6304, 0.6272], ["O", 0.0895, 0.4311, 0.7202], ["Hf", 0.0844, 0.2644, 0.5903], ["Hf", 0.538, 0.053, 0.3981], ["O", 0.9054, 0.8358, 0.7235], ["O", 0.9541, 0.2033, 0.4111], ["Hf", 0.7852, 0.8861, 0.3882], ["O", 0.9307, 0.2074, 0.6649], ["Ti", 0.9709, 0.663, 0.3125], ["Ti", 0.8875, 0.3608, 0.3872], ["O", 0.1594, 0.7902, 0.8322], ["O", 0.1956, 0.3769, 0.928], ["O", 0.8077, 0.315, 0.2456], ["O", 0.8296, 0.0615, 0.8804]]}, "structure_after_r2scan": {"lattice_angstrom": [[10.995, 0.476, 0.23], [0.476, 11.327, -0.095], [0.23, -0.095, 11.164]], "sites_fractional": [["O", 0.6, 0.9158, 0.7257], ["Hf", 0.1093, 0.5344, 0.5727], ["Ti", 0.2601, 0.0658, 0.3832], ["O", 0.0124, 0.3953, 0.4992], ["Hf", 0.5473, 0.5654, 0.1063], ["Hf", 0.0215, 0.4407, 0.9008], ["O", 0.9142, 0.9932, 0.4923], ["O", 0.99, 0.8601, 0.983], ["O", 0.5518, 0.0428, 0.89], ["O", 0.9319, 0.972, 0.257], ["O", 0.9807, 0.2558, 0.8745], ["O", 0.3872, 0.9476, 0.3391], ["O", 0.0685, 0.0227, 0.802], ["Ti", 0.3933, 0.3343, 0.4748], ["O", 0.5796, 0.2023, 0.2932], ["Ti", 0.4488, 0.1334, 0.989], ["Hf", 0.4563, 0.7755, 0.3061], ["Ti", 0.7156, 0.775, 0.108], ["Hf", 0.3093, 0.3356, 0.754], ["Hf", 0.8036, 0.1528, 0.5286], ["O", 0.7463, 0.9253, 0.0561], ["O", 0.7087, 0.0552, 0.4231], ["O", 0.0851, 0.8492, 0.6211], ["O", 0.2536, 0.3742, 0.5745], ["O", 0.7625, 0.5583, 0.4815], ["Hf", 0.7224, 0.9216, 0.8619], ["Ti", 0.6043, 0.5491, 0.4346], ["O", 0.2331, 0.8839, 0.0862], ["O", 0.2807, 0.1073, 0.9442], ["Ti", 0.5716, 0.3573, 0.9417], ["O", 0.4568, 0.2604, 0.856], ["O", 0.4342, 0.4438, 0.0368], ["O", 0.1084, 0.591, 0.3966], ["O", 0.3982, 0.0674, 0.1264], ["O", 0.7156, 0.3078, 0.8566], ["Ti", 0.2227, 0.8081, 0.5198], ["O", 0.0695, 0.0874, 0.0395], ["Ti", 0.8141, 0.6788, 0.5767], ["Ti", 0.6776, 0.2513, 0.1781], ["O", 0.2345, 0.6504, 0.6152], ["O", 0.9091, 0.5171, 0.2859], ["O", 0.8214, 0.7608, 0.2333], ["O", 0.5089, 0.0158, 0.552], ["Ti", 0.8176, 0.4701, 0.1553], ["Ti", 0.1205, 0.1405, 0.8821], ["O", 0.7051, 0.8148, 0.53], ["O", 0.3139, 0.6582, 0.9669], ["O", 0.5182, 0.4297, 0.4918], ["O", 0.1044, 0.5791, 0.9587], ["Ti", 0.2712, 0.4976, 0.9989], ["O", 0.1554, 0.935, 0.4139], ["O", 0.5256, 0.7018, 0.4562], ["O", 0.3758, 0.1777, 0.4069], ["O", 0.7608, 0.3256, 0.5045], ["O", 0.9155, 0.7526, 0.4353], ["Ti", 0.0307, 0.8695, 0.7706], ["O", 0.743, 0.605, 0.0745], ["Hf", 0.5345, 0.1041, 0.707], ["Ti", 0.2336, 0.037, 0.0989], ["O", 0.7131, 0.6498, 0.7046], ["O", 0.3406, 0.4998, 0.7933], ["O", 0.1706, 0.0956, 0.254], ["Ti", 0.8374, 0.1984, 0.8143], ["O", 0.0773, 0.7113, 0.1898], ["O", 0.9361, 0.4115, 0.0617], ["O", 0.7979, 0.1493, 0.1287], ["O", 0.4421, 0.2479, 0.6307], ["O", 0.3514, 0.8631, 0.5803], ["O", 0.4753, 0.7288, 0.7171], ["O", 0.8693, 0.5273, 0.8523], ["Hf", 0.32, 0.6727, 0.7759], ["Ti", 0.7246, 0.6074, 0.8588], ["Ti", 0.0175, 0.0402, 0.3795], ["O", 0.7013, 0.7608, 0.9275], ["O", 0.1969, 0.2013, 0.7378], ["O", 0.1414, 0.1405, 0.4901], ["O", 0.5622, 0.2272, 0.0501], ["O", 0.593, 0.5268, 0.9106], ["O", 0.7059, 0.1338, 0.689], ["O", 0.2168, 0.502, 0.1536], ["O", 0.3235, 0.4399, 0.364], ["O", 0.5538, 0.7518, 0.1368], ["O", 0.6141, 0.8887, 0.3115], ["Ti", 0.5308, 0.8306, 0.6082], ["Hf", 0.1362, 0.7511, 0.0198], ["Hf", 0.9085, 0.0072, 0.0775], ["Ti", 0.2593, 0.57, 0.2936], ["O", 0.4002, 0.6268, 0.214], ["O", 0.6182, 0.5441, 0.2757], ["O", 0.6634, 0.4025, 0.0898], ["O", 0.2894, 0.7272, 0.3794], ["O", 0.9632, 0.6283, 0.6292], ["O", 0.0914, 0.4217, 0.7228], ["Hf", 0.0809, 0.2638, 0.609], ["Hf", 0.5343, 0.0528, 0.3733], ["O", 0.8649, 0.8588, 0.7601], ["O", 0.9333, 0.2011, 0.3954], ["Hf", 0.7897, 0.8835, 0.3814], ["O", 0.9239, 0.1979, 0.6591], ["Ti", 0.976, 0.6617, 0.3039], ["Ti", 0.8758, 0.3675, 0.4029], ["O", 0.1664, 0.7777, 0.8317], ["O", 0.2093, 0.3612, 0.9269], ["O", 0.7849, 0.3464, 0.2651], ["O", 0.8279, 0.0654, 0.899]]}, "run_times": ["r²SCAN and HSE06 on the channel's crystal in our DFT code (4 atoms): 11 s on 16 vCPUs (Intel Xeon).", "melt, quench and vibrations of the glass with PET-MAD, 6 runs (105 atoms): 894 to 1,101 s each on 4 vCPUs (Intel Xeon).", "r²SCAN relaxation of the glass in our DFT code, 6 runs (105 atoms): 194 to 494 s each on 16 vCPUs (AMD EPYC).", "levels of the glass in our DFT code, once with HSE06 and twice with dielectric-dependent PBE0, 6 runs (105 atoms): 345 to 821 s each on 16 vCPUs (AMD EPYC, Intel Xeon).", "melt and quench of the insulator on the channel with PET-MAD, 10 runs (282 atoms): 1,257 to 3,407 s each on 16 vCPUs (AMD EPYC).", "r²SCAN relaxation of the stack in our DFT code, 10 runs (372 atoms): 469 to 1,020 s each on 16 vCPUs (AMD EPYC, Intel Xeon)."]}